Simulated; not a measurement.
{"title": "HCl breaking the Si–Si dimer bond of (*Si)₂(*SiH)Si(OH), on Si(100)-(2×1), with one OH and one H on each dimer, and every OH on the same side of the row", "sort": "cleavage of a dimer bond", "process": "chemical etching, by neutral molecules or atoms in a vacuum, with no ions, light or solvent", "equation": "(*Si)₂(*SiH)Si(OH) + HCl(g) → (*Si)₂SiCl(OH) + *SiH₂", "notation": "A star marks an atom that is bound to the rest of the solid, a dot a dangling bond, and (g) one molecule or atom in the gas.", "surface": "Si(100)-(2×1), with one OH and one H on each dimer, and every OH on the same side of the row.", "molecules": ["HCl, hydrogen chloride"], "series": [{"series": "A molecule breaks one of a surface atom's bonds (the proton's relay: none; the surface: Si(100)-(2×1), with one OH and one H on each dimer, and every OH on the same side of the row; the site: 1; the bond: to *SiH (a dimer bond); the atom's end groups: (OH); the atom's bonds to the solid: 3)", "what_changes": "the etchant", "here": "HCl"}, {"series": "A molecule breaks one of a surface atom's bonds (the etchant: HCl; the proton's relay: none; the surface: Si(100)-(2×1), with one OH and one H on each dimer, and every OH on the same side of the row; the site: 1; the atom's end groups: (OH); the atom's bonds to the solid: 3; the kind of bond: one to the solid)", "what_changes": "the bond", "here": "to *SiH (a dimer bond)"}, {"series": "A molecule breaks one of a surface atom's bonds (the etchant: HCl; the proton's relay: none; the atom's end groups: (OH); the atom's bonds to the solid: 3; the kind of bond: one to the solid)", "what_changes": "the surface and its site, and where an atom has unlike bonds the one that breaks", "here": "Si(100)-(2×1), with one OH and one H on each dimer, and every OH on the same side of the row; site 1; (*Si)₂(*SiH)Si(OH); bond to *SiH (a dimer bond)"}], "method": {"slab": "The slab was cut from the bulk crystal, with 7 atomic layers and an H-capped back. The lowest 2 layers and their H are held. The best arrangements from annealing with the learned potential PET-MAD-S were at most 0.01 eV lower in DFT. For this record DFT relaxed all but the 32 held atoms of the slab's 84 (Si₅₆H₂₄O₄), in a periodic cell of 10.87 by 10.87 Å at 90° (1.18 nm²) that is 25 Å high.", "dft": "Plane-wave PAW DFT, with a cutoff of 540 eV (around which the plane waves fade out), a 2×2 mesh of k-points shifted from Γ by 0.5 and 0.5 of a step, Gaussian smearing of 0.01 eV and a dipole correction. Each gas is one molecule in a box, at the same cutoff. Structures were converged on r²SCAN+rVV10's own forces, to 0.03 eV/Å unless a doubt says otherwise, by our optimiser, in which a learned potential only chooses the next point. Each energy is then a single point with a search for lower electronic states, magnetic ones included. The values in HSE06-D3(BJ), rev-vdW-DF2, RPBE and ωB97M-V are such single points on r²SCAN+rVV10's structures, and not those methods' own minima or saddles. RPBE has no dispersion term, so can put a state that dispersion binds, as it does a large adsorbed molecule, far too high.", "search": "Paths were searched with the potential PET-MAD (PET-MAD-S 1.6, learned from r²SCAN without spin), with D3(BJ) added. From 1 choice of reacting atoms it relaxed 179 poses with the bonds half made, tried to climb from 9 of them to saddles, and drove the bonds from 16 other starts, and found 14 paths, repeats included. 4 of the lowest paths were then tried in DFT. The record gives one that runs downhill from the gas if there is one, and otherwise the lowest, preferring those without side reactions. Each saddle has a negative curvature in DFT, and was followed down on both sides. A lower path, or another reaction altogether, may exist. Any barrier between the gas and the path's start wasn't searched for in DFT. Beside those counts, a second search from 24 new starts, with another learned potential, offered DFT one further path. The lowest product was also sought by a second search, from new starts.", "clusters": "A value “on a cluster” is the slab's in ωB97M-V, plus the named method's less ωB97M-V's on H15ClOSi9, which is cut from each structure around the reacting atoms, with H on its 12 cut bonds. A gas is its own cluster. Those runs are the DFT code's, all-electron and scalar-relativistic, with the functionals in x2c-TZVPPall with added diffuse functions, and with no counterpoise correction. CCSD(T) is on restricted Hartree–Fock orbitals, with a frozen core and frozen natural orbitals, in x2c-TZVPPall, and MP2 adds the step to x2c-QZVPPall with diffuse functions, without extrapolating. Whatever the cluster leaves out, such as most of a molecule's binding by dispersion, stays the hybrid's. As a test of the cut, the change from r²SCAN+rVV10 to ωB97M-V in the barrier differs by 0.04 eV between cluster and slab, or 4% of that value. The lowest product has a cluster of its own, around its reacting atoms and any other changed bonds, which is cut from the surface before the step too. No test of that cut is given.", "zero_point_terms": "They are harmonic, from the vibrations of 11 atoms at and around the reacting bonds, with all the others held.", "warnings": "The optimiser's points go through the program's interface for dynamics, which can warn of a trajectory's energy whenever the search jumps to an unrelated structure. A real change of electronic state at a given structure shows against its single point, and is then listed as a doubt."}, "known_errors": ["Where 17 saddles from the same search were set against experiments, mostly for small molecules on silicon and metals, r²SCAN+rVV10's energy from the gas was off by 0.38 eV on average (70% of their mean size), and too low in 16. Against seven measured activation energies of eliminations from silanes, halodisilanes and germanes in the gas, r²SCAN+rVV10 with zero-point terms was off by 0.18 eV on average (8%), and missed our mark on the changes between like reactions (0.28 eV off, or about 100% of their mean size). On those molecules ωB97M-V (7%) and CCSD(T) (5%) met our marks. The highest step of one atom's removal didn't predict the measured activation energies of eight whole etches of Si and SiO₂, and missed our mark. Three of those, all by halogens or their atoms, had a stage for which no path to a stable product was found, and the other five were off by 0.8 eV on average (about 80%).", "In a random 44 steps with a whole barrier, a harder search from another seed moved that by a mean 0.04 eV (3%), and lowered no highest saddle by over 0.05 eV, but in two it found only a barrier 0.3 or 0.5 eV (5 or 48%) higher. Of eight with a partial or stray path, it lowered one by 1.05 eV (75% of those barriers' mean). Of 11 with no barrier, it gave a saddle in one. ", "Energies are electronic ones, extrapolated to no smearing, with no zero-point, thermal or entropy terms and no spin–orbit coupling. They hold for this slab and coverage, and the slab's size wasn't varied for this case."], "reacting_bonds": {"mechanism_searched": "The reacting Si atom gains Cl, and the Si atom from which it parts gains H.", "site_and_mechanism": "directly", "bonds_to_form": ["Si49–Cl85", "Si52–H86"], "bonds_to_break": ["Cl85–H86", "Si49–Si52"]}, "outcome": "One saddle was found on the path.", "values": [{"quantity": "barrier", "definition": "The energy of the saddle less that of the adsorbed complex. The path itself starts 0.30 eV above the latter, and no barrier between those two was calculated.", "eV": {"r²SCAN+rVV10": 1.0, "CCSD(T) on a cluster": 1.25, "HSE06-D3(BJ)": 1.14, "rev-vdW-DF2": 0.96, "RPBE": 1.18, "ωB97M-V": 1.22}, "agreement": "The slab's 4 methods with dispersion span 0.26 eV, or 26% of r²SCAN+rVV10's value.", "zero_point_term_to_add_eV": {"r²SCAN+rVV10": -0.08}}, {"quantity": "saddle's energy from the gas", "definition": "The energy of the saddle less that of the reactants apart. It's negative where the saddle lies below the gas's level.", "eV": {"r²SCAN+rVV10": 0.48, "CCSD(T) on a cluster": 0.83, "HSE06-D3(BJ)": 0.62, "rev-vdW-DF2": 0.45, "RPBE": 1.03, "ωB97M-V": 0.79}, "agreement": "The slab's 4 methods with dispersion agree on the sign, and span 0.34 eV, or 71% of r²SCAN+rVV10's value. RPBE, without dispersion, has the same sign as r²SCAN+rVV10.", "zero_point_term_to_add_eV": {"r²SCAN+rVV10": -0.02}}, {"quantity": "reverse barrier", "definition": "The energy of the saddle less that of the path's end.", "eV": {"r²SCAN+rVV10": 1.45, "CCSD(T) on a cluster": 1.82, "HSE06-D3(BJ)": 1.54, "rev-vdW-DF2": 1.31, "RPBE": 1.24, "ωB97M-V": 1.86}, "agreement": "The slab's 4 methods with dispersion span 0.55 eV, or 38% of r²SCAN+rVV10's value.", "zero_point_term_to_add_eV": {"r²SCAN+rVV10": -0.09}}, {"quantity": "adsorption energy", "definition": "The energy of the adsorbed complex less that of the reactants apart. It's negative where the gas binds, before it reacts. Only places near the reacting sites were searched.", "eV": {"r²SCAN+rVV10": -0.52, "CCSD(T) on a cluster": -0.42, "HSE06-D3(BJ)": -0.52, "rev-vdW-DF2": -0.51, "RPBE": -0.15, "ωB97M-V": -0.44}, "agreement": "The slab's 4 methods with dispersion agree on the sign, and span 0.08 eV, or 15% of r²SCAN+rVV10's value. RPBE, without dispersion, has the same sign as r²SCAN+rVV10.", "zero_point_term_to_add_eV": {"r²SCAN+rVV10": 0.06}}, {"quantity": "reaction energy", "definition": "The energy of the path's end less that of the reactants apart. It's negative where the step releases energy. The product is the minimum in which this path ends, and may not be the lowest.", "eV": {"r²SCAN+rVV10": -0.97, "CCSD(T) on a cluster": -0.99, "HSE06-D3(BJ)": -0.92, "rev-vdW-DF2": -0.86, "RPBE": -0.21, "ωB97M-V": -1.08}, "agreement": "The slab's 4 methods with dispersion agree on the sign, and span 0.22 eV, or 23% of r²SCAN+rVV10's value. RPBE, without dispersion, has the same sign as r²SCAN+rVV10.", "zero_point_term_to_add_eV": {"r²SCAN+rVV10": 0.07}}, {"quantity": "reaction energy to the lowest product found", "definition": "The same equation's energy, to the lowest product of a separate search over sites and conformers, which a learned potential proposed and DFT relaxed. No path to that product was calculated. This case's series take this value. Its route or site: directly. In it Si49 is bonded to O73, Cl85, Si41 and Si48; Si52 is bonded to H86, H78, Si43 and Si44; Cl85 is bonded to Si49; H86 is bonded to Si52.", "eV": {"r²SCAN+rVV10": -1.05, "CCSD(T) on a cluster": -1.08, "HSE06-D3(BJ)": -1.0, "rev-vdW-DF2": -0.94, "RPBE": -0.28, "ωB97M-V": -1.17}, "agreement": "The slab's 4 methods with dispersion agree on the sign, and span 0.23 eV, or 22% of r²SCAN+rVV10's value. RPBE, without dispersion, has the same sign as r²SCAN+rVV10."}], "rate_constants": {"about": "log₁₀ of rates in s⁻¹ over one saddle at one site, by harmonic transition-state theory. Each takes its method's energies, and r²SCAN+rVV10's quantum vibrations of the atoms that the zero-point terms cover, with those under 50 cm⁻¹ raised to that. The spread is that of the methods with dispersion. It isn't the whole error, since tunnelling, other paths, anharmonic motion and the other atoms' entropy are left out. None is given where a barrier is too low for the theory, or from a molecule that the method binds by under 3kT. They haven't been checked against measurements, and aren't rates of growth or etching.", "tables": [{"of": "From the gas over the saddle. It's for a free site and an ideal gas at 1 Torr, and holds while adsorbed molecules mostly desorb again. None is given where they would mostly fill the site.", "rates": [{"celsius": 25, "log10_per_second": {"r²SCAN+rVV10": -5.1, "CCSD(T) on a cluster": -11.1, "HSE06-D3(BJ)": -7.6, "rev-vdW-DF2": -4.7, "RPBE": -14.4, "ωB97M-V": -10.3}, "spread_in_decades": 6.4}, {"celsius": 250, "log10_per_second": {"r²SCAN+rVV10": -1.9, "CCSD(T) on a cluster": -5.3, "HSE06-D3(BJ)": -3.3, "rev-vdW-DF2": -1.6, "RPBE": -7.2, "ωB97M-V": -4.8}, "spread_in_decades": 3.7}, {"celsius": 600, "log10_per_second": {"r²SCAN+rVV10": 0.0, "CCSD(T) on a cluster": -2.1, "HSE06-D3(BJ)": -0.9, "rev-vdW-DF2": 0.1, "RPBE": -3.2, "ωB97M-V": -1.8}, "spread_in_decades": 2.2}]}, {"of": "From the adsorbed complex over the saddle. The molecule can desorb instead, so this doesn't rank gases by how readily they react.", "rates": [{"celsius": 25, "log10_per_second": {"r²SCAN+rVV10": -3.1, "CCSD(T) on a cluster": -7.4, "HSE06-D3(BJ)": -5.5, "rev-vdW-DF2": -2.4, "RPBE": -6.2, "ωB97M-V": -6.9}, "spread_in_decades": 5.0}, {"celsius": 250, "log10_per_second": {"r²SCAN+rVV10": 3.7, "CCSD(T) on a cluster": 1.2, "HSE06-D3(BJ)": 2.3, "rev-vdW-DF2": 4.1, "RPBE": null, "ωB97M-V": 1.5}, "spread_in_decades": 2.9}, {"celsius": 600, "log10_per_second": {"r²SCAN+rVV10": 7.3, "CCSD(T) on a cluster": 5.9, "HSE06-D3(BJ)": 6.5, "rev-vdW-DF2": 7.6, "RPBE": null, "ωB97M-V": 6.0}, "spread_in_decades": 1.7}]}, {"of": "Backwards from the path's end over the saddle.", "rates": [{"celsius": 25, "log10_per_second": {"r²SCAN+rVV10": -10.8, "CCSD(T) on a cluster": -17.0, "HSE06-D3(BJ)": -12.4, "rev-vdW-DF2": -8.5, "RPBE": -7.1, "ωB97M-V": -17.8}, "spread_in_decades": 9.3}, {"celsius": 250, "log10_per_second": {"r²SCAN+rVV10": -0.8, "CCSD(T) on a cluster": -4.4, "HSE06-D3(BJ)": -1.7, "rev-vdW-DF2": 0.5, "RPBE": 1.3, "ωB97M-V": -4.8}, "spread_in_decades": 5.3}, {"celsius": 600, "log10_per_second": {"r²SCAN+rVV10": 4.5, "CCSD(T) on a cluster": 2.4, "HSE06-D3(BJ)": 4.0, "rev-vdW-DF2": 5.3, "RPBE": 5.8, "ωB97M-V": 2.1}, "spread_in_decades": 3.2}]}]}, "notes": ["Where two minima follow each other on the path, the saddle between them wasn't located. They can differ in conformation or in bonding."], "states": {"about": "All of these are r²SCAN+rVV10's, unless a key names another method. An atom's number is its place in the cell, and a bonded neighbour is any atom within about 1.3 times the sum of the covalent radii, which at a saddle can be a mere contact. Energies count from the surface before the step, with any arriving gas far away. An imaginary wavenumber is from DFT's curvature along a direction that the optimiser's model gave, so its size is a lower limit. Stiff vibrations are the harmonic ones above 1300 cm⁻¹, of the atoms around the reacting bonds alone. Bader's charges are left out where their basins were doubtful, and on a slab with covalent bonds between like atoms, where their signs can mislead. Löwdin's are on another scale, and are too positive by the electrons that their orbitals miss, as their mean shows. A slab's gap and edges are those of the whole thin slab at its k-points, surface states and underside included, so they aren't the material's own. Those points omit Γ, so they can overstate even the slab's gap, and serve only to compare states. Where a molecule has no bound empty level, its LUMO is a state of its box. The dipole is the whole cell's, and is positive where its positive end is on top.", "in_order": [{"state": "the surface before the step", "is": "a minimum", "lengths_Å": {"Si49–Si52": 2.42}, "stiff_vibrations_per_cm": [2147, 3814], "bonded_neighbours_Å": {"Si49": "O73 1.67, Si48 2.35, Si41 2.36, Si52 2.42", "Si52": "H78 1.49, Si44 2.35, Si43 2.35, Si49 2.42"}, "loewdin_charges_e": {"Si49": 0.62, "Si52": 0.11, "mean of all atoms": 0.04}, "gap_eV": {"r²SCAN+rVV10": 1.54, "HSE06-D3(BJ)": 1.99}, "band_edges_from_the_vacuum_eV": {"r²SCAN+rVV10": {"highest_filled": -4.92, "lowest_empty": -3.38}, "HSE06-D3(BJ)": {"highest_filled": -5.22, "lowest_empty": -3.23}}, "dipole_e_Å": 0.22}, {"state": "the arriving gas", "is": "a molecule of HCl", "lengths_Å": {"Cl85–H86": 1.28}, "stiff_vibrations_per_cm": [2974], "bonded_neighbours_Å": {"Cl85": "H86 1.28", "H86": "Cl85 1.28"}, "loewdin_charges_e": {"Cl85": -0.19, "H86": 0.28, "mean of all atoms": 0.05}, "homo_lumo_gap_eV": {"r²SCAN+rVV10": 7.77, "HSE06-D3(BJ)": 8.29}}, {"state": "the adsorbed complex", "is": "a minimum off the path, the lowest that was found with the gas whole, which may lie at another site", "energy_eV": -0.52, "lengths_Å": {"Cl85–H86": 1.35, "H86–O73": 1.57, "Cl85–H84": 2.26}, "stiff_vibrations_per_cm": [2051, 2163, 3711], "bonded_neighbours_Å": {"O73": "H74 0.97, Si49 1.70", "H84": "O83 0.97", "Cl85": "H86 1.35", "H86": "Cl85 1.35"}, "loewdin_charges_e": {"O73": -0.7, "H84": 0.4, "Cl85": -0.27, "H86": 0.27, "mean of all atoms": 0.04}, "gap_eV": {"r²SCAN+rVV10": 1.55, "HSE06-D3(BJ)": 2.0}, "dipole_e_Å": -0.02}, {"state": "the path's start", "is": "a minimum", "energy_eV": -0.22, "lengths_Å": {"Si49–Cl85": 3.96, "Si52–H86": 2.79, "Cl85–H86": 1.3, "Si49–Si52": 2.42}}, {"state": "the saddle", "is": "a saddle", "energy_eV": 0.48, "lengths_Å": {"Si49–Cl85": 3.17, "Si52–H86": 1.78, "Cl85–H86": 1.79, "Si49–Si52": 2.77}, "angles_deg": {"H86–Cl85–Si49": 30, "Si52–Si49–Cl85": 68, "Cl85–H86–Si52": 139, "Si49–Si52–H86": 41}, "imaginary_wavenumber_per_cm": 680, "stiff_vibrations_per_cm": [2187, 3565], "bonded_neighbours_Å": {"Si49": "O73 1.65, H86 1.85, Si41 2.34, Si48 2.37, Si52 2.77", "Si52": "H78 1.49, H86 1.78, Si43 2.35, Si44 2.36, Si49 2.77", "Cl85": "none", "H86": "Si52 1.78, Si49 1.85"}, "loewdin_charges_e": {"Si49": 0.73, "Si52": 0.24, "Cl85": -0.45, "H86": 0.08, "mean of all atoms": 0.04}, "gap_eV": {"r²SCAN+rVV10": 1.62, "HSE06-D3(BJ)": 2.05}, "dipole_e_Å": -0.33}, {"state": "intermediate 1", "is": "a minimum", "energy_eV": -0.02, "lengths_Å": {"Si49–Cl85": 3.13, "Si52–H86": 1.59, "Cl85–H86": 2.87, "Si49–Si52": 3.26}, "other_bonds_since_the_reactants": "Si49–H86 formed"}, {"state": "the path's end", "is": "a minimum", "energy_eV": -0.97, "lengths_Å": {"Si49–Cl85": 2.1, "Si52–H86": 1.48, "Cl85–H86": 2.68, "Si49–Si52": 4.36}, "stiff_vibrations_per_cm": [2195, 2251, 3813], "bonded_neighbours_Å": {"Si49": "O73 1.65, Cl85 2.10, Si41 2.34, Si48 2.35", "Si52": "H86 1.48, H78 1.49, Si44 2.35, Si43 2.35", "Cl85": "Si49 2.10", "H86": "Si52 1.48"}, "loewdin_charges_e": {"Si49": 0.86, "Si52": 0.28, "Cl85": -0.28, "H86": -0.05, "mean of all atoms": 0.04}, "gap_eV": {"r²SCAN+rVV10": 1.59, "HSE06-D3(BJ)": 2.04}, "dipole_e_Å": 0.15}]}, "structures": {"about": "Positions in Å of the reacting groups and the atoms that hold them, with the vacuum along +z. The minima and saddles are r²SCAN+rVV10's. The slab is periodic in its plane, so two bonded atoms may be printed a cell apart.", "the path's start": "Si41 4.17 6.72 13.64; Si43 4.01 1.42 13.72; Si44 6.75 4.15 13.72; Si48 1.42 4.01 13.80; Si49 3.26 4.99 14.93; Si52 4.93 3.23 14.91; O73 3.04 5.65 16.44; H78 5.28 2.86 16.33; Cl85 2.85 2.87 18.25; H86 3.82 2.69 17.41", "the saddle": "Si41 4.22 6.73 13.61; Si43 3.99 1.40 13.75; Si44 6.73 4.18 13.70; Si48 1.39 3.99 13.81; Si49 3.15 5.12 14.94; Si52 5.05 3.11 14.96; O73 2.95 5.92 16.36; H78 5.60 2.73 16.29; Cl85 2.70 3.09 17.33; H86 3.62 3.61 15.89", "the path's end": "Si41 4.16 6.76 13.71; Si43 4.03 1.38 13.74; Si44 6.78 4.12 13.73; Si48 1.37 4.01 13.74; Si49 2.60 5.57 14.99; Si52 5.68 2.48 15.01; O73 1.63 6.77 15.56; H78 6.73 1.43 15.19; Cl85 3.34 4.70 16.76; H86 5.29 2.89 16.37"}, "run_times": ["search for the step's paths with the learned potential PET-MAD and D3(BJ) (86 atoms): 1,804 s on 16 vCPUs (AMD EPYC).", "starts for a second search with the learned potential PET-MAD and D3(BJ) (86 atoms): 222 s on 8 vCPUs (AMD EPYC).", "searches for saddles and their ends with a learned potential, and not DFT (86 atoms): 25 s on one shared H100.", "single points on a second search's paths with the learned potential PET-MAD and D3(BJ) (86 atoms): 49 s on 4 vCPUs (AMD EPYC).", "r²SCAN+rVV10 relaxation, with the learned potential PET-MAD choosing the steps, 9 runs (84 to 86 atoms): 34 to 118 s each on 16 vCPUs (AMD EPYC, Intel Xeon).", "r²SCAN+rVV10 single point, with a search for lower electronic states, 13 runs (84 to 86 atoms): 48 to 250 s each on 16 vCPUs (AMD EPYC, Intel Xeon).", "r²SCAN+rVV10 relaxation of a molecule in the DFT code, with the learned potential PET-MAD choosing the steps (2 atoms): 11 s on 8 vCPUs (AMD EPYC).", "r²SCAN+rVV10 single point of a molecule in the DFT code, with a search for lower electronic states (2 atoms): 15 s on 8 vCPUs (AMD EPYC).", "r²SCAN+rVV10 search for saddles and their ends in the DFT code, with the learned potential PET-MAD choosing the steps (86 atoms): 626 s on 16 vCPUs (AMD EPYC).", "search for the lowest product with the learned potential PET-MAD and D3(BJ) (86 atoms): 307 s on 16 vCPUs (AMD EPYC).", "first guesses at the step's saddles with the learned potential PET-MAD and D3(BJ) (86 atoms): 138 s on 16 vCPUs (Intel Xeon).", "relaxations with a learned potential, and not DFT (86 atoms): 42 s on one shared H100.", "checks of the proposed structures with the learned potential PET-MAD and D3(BJ) (86 atoms): 15 s on 8 vCPUs (AMD EPYC).", "rev-vdW-DF2 single point, with a search for lower electronic states, 2 runs (84 to 86 atoms): 43 to 54 s each on 16 vCPUs (AMD EPYC).", "RPBE single point, with a search for lower electronic states, 2 runs (84 to 86 atoms): 24 to 42 s each on 16 vCPUs (AMD EPYC).", "HSE06-D3(BJ) single point, with a search for lower electronic states, 2 runs (84 to 86 atoms): 12 to 14 s each on one H200.", "ωB97M-V single point, with a search for lower electronic states, 2 runs (84 to 86 atoms): 30 to 32 s each on one H200.", "rev-vdW-DF2 single point of a molecule in the DFT code, with a search for lower electronic states (2 atoms): 12 s on 8 vCPUs (AMD EPYC).", "RPBE single point of a molecule in the DFT code, with a search for lower electronic states (2 atoms): 6 s on 8 vCPUs (AMD EPYC).", "HSE06-D3(BJ) single point of a molecule in the DFT code, with a search for lower electronic states (2 atoms): 14 s on 8 vCPUs (AMD EPYC).", "ωB97M-V single point of a molecule in the DFT code, with a search for lower electronic states (2 atoms): 33 s on 8 vCPUs (AMD EPYC).", "rev-vdW-DF2 single points on 3 structures in the DFT code, with a search for lower electronic states (86 atoms): 129 s on 16 vCPUs (AMD EPYC).", "RPBE single points on 3 structures in the DFT code, with a search for lower electronic states (86 atoms): 118 s on 16 vCPUs (AMD EPYC).", "HSE06-D3(BJ) single points on 3 structures in the DFT code, with a search for lower electronic states (86 atoms): 39 s on one H200.", "ωB97M-V single points on 3 structures in the DFT code, with a search for lower electronic states (86 atoms): 95 s on one H200.", "r²SCAN+rVV10 force constants by finite differences in the DFT code, 4 runs (84 to 86 atoms): 388 to 599 s each on 16 vCPUs (AMD EPYC, Intel Xeon).", "r²SCAN+rVV10 force constants by finite differences in the DFT code (2 atoms): 27 s on 8 vCPUs (AMD EPYC).", "single points of a molecule or a capped cluster in HSE06-D3(BJ), ωB97M-V, r²SCAN+rVV10, in a triple-zeta basis, in the DFT code, 6 runs (2 to 26 atoms): 3 to 57 s each on 8 vCPUs (AMD EPYC, Intel Xeon).", "CCSD(T) of a molecule or a capped cluster in a triple-zeta basis, with MP2 in a quadruple-zeta one, in the DFT code, 5 runs (24 to 26 atoms): 110 to 427 s each on 32 vCPUs (AMD EPYC, Intel Xeon).", "CCSD(T) of a molecule or a capped cluster in a triple-zeta basis, with MP2 in a quadruple-zeta one, in the DFT code (2 atoms): 3 s on 8 vCPUs (AMD EPYC)."]}